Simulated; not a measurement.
{"formula": "Zr3N2", "space_group": "P-3m1", "property": "orbital make-up of the electronic states", "method": {"name": "r²SCAN, with Löwdin's projections of the states", "program": "our DFT code", "known_error": "In our tests on 61 crystals, our DFT code and VASP agreed within 0.05 eV on a centre and 1 point on a share nine times in ten, but another choice of orbitals often changes a share by 10 to 60% of itself, and typically moves a centre by 0.1 eV, or by 0.3 for an early metal's d and 0.7 for a metal's p."}, "notes": ["Our DFT code projects the states on free atoms' orbitals, made orthogonal by Löwdin's method, and our own script averages over energy, so counts and shares are approximate.", "A shell's centre is the mean energy of the middle 80% of its filled states, over all its element's atoms, and its marks are the means around their 10% and 90% points. Its count includes its share of the bonds, so a formally empty shell has one too.", "What a shell has below the lowest energy that is counted, as in the 2s bands of N, O and F, is left out, so its count can be short.", "Energies are from the Fermi level, and states are counted down to −12 eV. A shell may have gaps between its marks, so its centre is a mean and needn't be a level. Weight in a distant band can pull a mark far out, and the centre too.", "Densities of states are of both spins, and are converged to about 5%, except beside narrow peaks and in dips. Those at the Fermi level are averaged over about 0.1 eV, so beside a steep edge they take in its tail.", "The rest of the states lies in shells that aren't named, such as most elements' outer s, or in no orbital, as between the atoms. Most metals' empty p shells aren't projected on, so their neighbours' counts and shares take in part of that weight."], "values": {"filled_shells": {"Zr 4d": {"electrons_per_atom": 2.6, "centre_eV": -2.72, "lower_mark_eV": -5.8, "upper_mark_eV": -0.4}, "N 2p": {"electrons_per_atom": 4.1, "centre_eV": -5.03, "lower_mark_eV": -6.3, "upper_mark_eV": -3.4}}, "states_at_the_fermi_level_per_eV_per_atom": 0.5, "mean_states_per_eV_per_atom_in_ranges_from_the_fermi_level": {"−1.5 to 0 eV": 0.55, "−0.3 to 0 eV": 0.47, "0 to 0.3 eV": 0.63, "0 to 1.5 eV": 0.4}, "shares_at_the_fermi_level_percent": {"Zr 4d": 87, "N 2p": 8, "the rest": 6}, "states_at_the_fermi_level_per_eV_per_atom_of_its_element": {"Zr 4d": 0.73, "N 2p": 0.095}}, "structure": {"cell": {"a": 3.227, "c": 8.03}, "sites": [["Zr", "1a", 0, 0, 0], ["Zr", "2d", "1/3", "2/3", 0.3323], ["N", "2d", "1/3", "2/3", 0.8391]], "relaxed_in": "r²SCAN", "starting_structure": "a calculated one from the Alexandria database"}, "ground_state": {"method": "r²SCAN", "program": "our DFT code", "energy_above_hull_meV_per_atom": 72, "magnetic_order": "none"}, "notes_on_the_results": {"notes": ["Within 1.5 eV of the Fermi level the density of states, per eV and atom and averaged over about 0.1 eV, is highest (0.81) at −0.50 eV. It stays above half of that from −0.78 to +0.58 eV. Within 1.5 eV of the Fermi level it is lowest (0.15) at +0.90 eV.", "The remaining notes are on the crystal's structure and ground state.", "Another structure of this formula, one built by analogy with a form of Hf₃N₂, in space group R-3m, lies 57 meV per atom below the crystal."]}, "run_times": {"this_property": ["Our DFT code, r²SCAN single point with density of states (5 atoms, 845 k-points, 4,232-point k-mesh for the density of states): 20 s on 4 vCPUs (AMD EPYC)."]}}